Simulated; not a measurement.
{"material": "Fm-3m Co₂FeAl(111) on R-3m Ti₅Al₂C₃(0001)", "family": "joints between two conductors", "design": {"substrate": "Ti5Al2C3", "film": "Co2FeAl", "fit": 1}, "method": "One abrupt interface between two stoichiometric slabs in vacuum, at 0 K, with the film strained to the substrate. Indices are on the axes of each space group's standard setting. Each crystal was relaxed beforehand in r²SCAN+rVV10 in VASP. The learned potential PET-MAD ranked its faces and endings, and with D3 chose the arrangement, and but for magnetic metals and some other magnets set the film's thinning and inner displacements and each slab's far face, which DFT holds as they are. r²SCAN+rVV10 in our DFT code (PAW, 480 eV, dipole correction) relaxed up to 6 Å on each side of the interface, and the same atoms of each slab alone, for up to three pairs of endings. The values are those of the pair with the highest work of separation less the cost of its two cuts, which is the potential's less what the bare slabs gain in DFT.", "check_against_measurements": {"summary": "The works were compared with published values for 30 pairs. The 6 pairs of solid elements, whose values rest on estimated surface energies, were 0.27 J/m² off (root mean square), but the 24 of a metal on a carbide, nitride or boride, mostly measured as liquid drops and then raised by 28% (the median by which the solid metals' calculated surface energies exceed their liquids' measured surface tensions), were 1.3 J/m² too high on average, and their differences hardly beat predicting none (1.15 against 1.26 J/m²). The work functions of 41 faces, nearly all of elements, were 0.31 eV off, and 0.11 eV too low on average. Works between other compounds, and the distance, are unchecked. About a fifth of the library was added after this comparison: most of its magnets, ordered alloys and semimetals, every crystal of over 24 atoms, and those with Pr, Nd or a noble gas.", "properties": {"work of separation": {"bar": "missed, with an error in a change of 1.18 J/m², against a bar of 0.45 and 1.44 for predicting no change", "least_change_taken_as_resolved": "1.45 J/m²"}, "contact potential": {"bar": "missed, with an error in a change of 0.41 eV, against a bar of 0.30 and 0.82 for predicting no change", "least_change_taken_as_resolved": "0.45 eV"}}}, "warnings": ["Nothing tests how far the two crystals would react in time, or whether this interface could be grown. Other faces, endings or oxygen contents can give very different values."], "caution": "Some of these results are doubtful; see the notes after them.", "substrate": {"formula": "Ti5Al2C3", "space_group": "R-3m", "lattice_lengths_A": [3.061, 3.061, 48.44], "face": "(0001)", "cells_in_the_ending": 1, "outer_planes_before_relaxing": "Al, Ti at 2.3 Å", "on_the_relaxed_bare_face": "each element's outermost atom lies at a depth of 0.0 Å for Al, 2.2 Å for Ti and 3.3 Å for C", "bare_work_function_eV": 4.38}, "film": {"formula": "Co2FeAl", "space_group": "Fm-3m", "lattice_lengths_A": [5.644, 5.644, 5.644], "face": "(111)", "cells_in_the_ending": 1, "outer_planes_before_relaxing": "Co, Fe at 0.8 Å, Co at 1.6 Å, Al at 2.4 Å", "on_the_relaxed_bare_face": "each element's outermost atom lies at a depth of 0.0 Å for Co, 0.8 Å for Fe and 2.4 Å for Al", "note": "The lattice lengths are the unstrained crystal's, and the bare levels the strained film's.", "bare_work_function_eV": 4.1}, "fit": "4 cells of Co₂FeAl(111) on 7 of Ti₅Al₂C₃(0001), with [01-1] along [41-50], in 56.8 Å² and 134 atoms; the film is strained by +1.5% and +1.5% in the plane and −1.6% along its normal", "values": {"work_of_separation_J_per_m2": 4.65, "shortest_distance_across_A": 2.36, "contact_potential_eV": -0.27}, "standard_errors": {"work_of_separation_J_per_m2": 0.04, "contact_potential_eV": 0.04}, "definitions": {"work_of_separation_J_per_m2": "The energy to part the interface into two relaxed slabs, with the film still strained.", "shortest_distance_across_A": "The shortest distance between an atom of the substrate and one of the film.", "contact_potential_eV": "The film's work function less the substrate's, on the bare faces that join.", "standard_errors": "Rough allowances for tied endings, a field in a slab, charge in r²SCAN's bands or a semimetal's gap on the k-mesh. They aren't statistical, and leave out the method's own error."}, "search": ["the learned potential PET-MAD, with D3's dispersion, relaxed 126 placings of 9 pairs of endings, and has a work of separation of 4.85 J/m² for this one", "Ti₅Al₂C₃ ends, before relaxing and in one cell of its face, in Al, Ti at 2.3 Å", "Co₂FeAl ends, before relaxing and in one cell of its face, in Co, Fe at 0.8 Å, Co at 1.6 Å, Al at 2.4 Å", "the potential has no spin, and was given Ni in place of Co and Cr in place of Fe", "in the search, ferromagnetic Co₂FeAl kept its bulk's structure throughout"], "other_endings": ["in the same DFT with Ti₅Al₂C₃ ending in another arrangement of the same planes, which ranks 0.05 J/m² behind: contact potential −0.19 eV and work of separation 4.58 J/m², with a bare work function of 4.30 eV for Ti₅Al₂C₃ and Co–Al nearest across (its joined cell's furthest atom, of Al, moved 1.25 Å; less sure, for a rearranged joined cell)", "in the same DFT with Ti₅Al₂C₃ ending in Ti, C at 1.1 Å, Ti at 2.4 Å, which ranks 0.25 J/m² behind: contact potential −0.72 eV and work of separation 4.37 J/m², with a bare work function of 4.82 eV for Ti₅Al₂C₃ and Co–Ti nearest across (its joined cell's furthest atom, of Co, moved 0.25 Å)", "another pair of endings ties with the first, in this ranking or in the potential's alone, so its values could have come first"], "bonding": "shortest distance across 2.36 Å (Co–Al, the film's atom first); contacts within 1.17 times their covalent radii and 0.7 Å of both atoms' shortest: Co–Al 37.0 per nm² at 2.36–2.65 Å, Fe–Al 17.6 per nm² at 2.37–2.91 Å", "structure": {"cell_A": [[-1.53, 7.953, 0.0], [-6.122, -5.302, 0.0], [0.0, 0.0, 40.32]], "symbols": "Ti C Ti Al Ti C Ti C Ti Al Ti C Ti Al Ti C Ti C Ti Al Ti C Ti Al Ti C Ti C Ti Al Ti C Ti Al Ti C Ti C Ti Al Ti C Ti Al Ti C Ti C Ti Al Ti C Ti Al Ti C Ti C Ti Al Ti C Ti Al Ti C Ti C Ti Al Al Co Fe Co Al Co Fe Co Al Co Fe Co Al Co Fe Co Al Co Fe Co Al Co Fe Co Al Co Fe Co Al Co Fe Co Al Co Fe Co Al Co Fe Co Al Co Fe Co Al Co Fe Co Al Co Fe Co Al Co Fe Co Al Co Fe Co Al Co Fe Co", "substrate_atoms": 70, "positions_from_the_learned_potential_A": [[-4.59, -2.65, 6.55], [-4.59, -0.89, 7.69], [-3.06, -1.77, 8.84], [-4.59, -2.65, 11.1], [-3.06, -1.77, 13.38], [-4.59, -0.88, 14.46], [-4.58, -2.65, 15.75], [-3.04, -1.77, 17.08], [-4.59, -0.87, 18.08], [-3.15, -0.71, 20.79], [-6.12, -0.0, 6.55], [-6.12, 1.76, 7.69], [-4.59, 0.88, 8.84], [-6.12, 0.0, 11.1], [-4.59, 0.88, 13.38], [-6.12, 1.77, 14.46], [-6.14, -0.0, 15.75], [-4.59, 0.88, 17.04], [-6.12, 1.76, 18.07], [-3.91, 2.94, 20.79], [-3.06, -0.0, 6.55], [-3.06, 1.76, 7.69], [-1.53, 0.88, 8.84], [-3.06, 0.0, 11.1], [-1.53, 0.88, 13.38], [-3.06, 1.77, 14.46], [-3.05, -0.01, 15.75], [-1.55, 0.89, 17.0], [-3.07, 1.77, 18.08], [-1.51, 1.49, 20.28], [-4.59, 2.65, 6.55], [-4.59, 4.42, 7.69], [-3.06, 3.53, 8.84], [-4.59, 2.65, 11.1], [-3.06, 3.53, 13.38], [-4.59, 4.42, 14.46], [-4.59, 2.67, 15.75], [-3.07, 3.55, 17.08], [-4.64, 4.4, 18.19], [-3.06, 5.31, 20.21], [-1.53, 7.95, 6.55], [-6.12, -3.54, 7.69], [-6.12, 3.53, 8.84], [-7.65, 2.65, 11.1], [-6.12, 3.53, 13.38], [-6.12, -3.53, 14.46], [-1.54, 7.94, 15.75], [-6.11, 3.52, 17.0], [-6.12, -3.53, 18.03], [-5.6, -2.08, 20.28], [-1.53, 2.65, 6.55], [-1.53, 4.42, 7.69], [-6.12, -1.77, 8.84], [-1.53, 2.65, 11.1], [-6.12, -1.77, 13.38], [-1.53, 4.42, 14.46], [-1.54, 2.67, 15.75], [-6.11, -1.75, 17.0], [-1.49, 4.39, 18.19], [-6.7, 0.45, 20.79], [-3.06, 5.3, 6.55], [-1.53, -0.89, 7.69], [-1.53, 6.18, 8.84], [-3.06, 5.3, 11.1], [-1.53, 6.19, 13.38], [-1.53, -0.88, 14.46], [-3.06, 5.3, 15.79], [-1.54, 6.17, 17.08], [-1.52, -0.83, 18.18], [-6.65, 3.25, 20.28], [-1.52, 3.54, 33.77], [-3.82, 3.1, 32.97], [-2.29, 1.34, 32.17], [-1.52, 3.54, 31.37], [-3.82, 3.1, 30.57], [-2.29, 1.34, 29.77], [-1.52, 3.54, 28.97], [-3.82, 3.1, 28.16], [-2.29, 1.34, 27.36], [-1.52, 3.54, 26.56], [-3.82, 3.1, 25.76], [-2.29, 1.34, 24.96], [-1.52, 3.54, 24.16], [-3.82, 3.1, 23.36], [-2.29, 1.34, 22.55], [-1.52, 3.54, 21.75], [-3.82, -3.08, 33.77], [-6.12, -3.52, 32.97], [-6.12, 2.66, 32.17], [-3.82, -3.08, 31.37], [-6.12, -3.52, 30.57], [-6.12, 2.66, 29.77], [-3.82, -3.08, 28.97], [-6.12, -3.52, 28.16], [-6.12, 2.66, 27.36], [-3.82, -3.08, 26.56], [-6.12, -3.52, 25.76], [-6.12, 2.66, 24.96], [-3.82, -3.08, 24.16], [-6.12, -3.52, 23.36], [-6.12, 2.66, 22.55], [-3.82, -3.08, 21.75], [-0.76, -0.43, 33.77], [-3.06, -0.87, 32.97], [-3.06, 5.31, 32.17], [-0.76, -0.43, 31.37], [-3.06, -0.87, 30.57], [-3.06, 5.31, 29.77], [-0.76, -0.43, 28.97], [-3.06, -0.87, 28.16], [-3.06, 5.31, 27.36], [-0.76, -0.43, 26.56], [-3.06, -0.87, 25.76], [-3.06, 5.31, 24.96], [-0.76, -0.43, 24.16], [-3.06, -0.87, 23.36], [-3.06, 5.31, 22.55], [-0.76, -0.43, 21.75], [-4.59, 0.89, 33.77], [-6.88, 0.45, 32.97], [-5.35, -1.32, 32.17], [-4.59, 0.89, 31.37], [-6.88, 0.45, 30.57], [-5.35, -1.32, 29.77], [-4.59, 0.89, 28.97], [-6.88, 0.45, 28.16], [-5.35, -1.32, 27.36], [-4.59, 0.89, 26.56], [-6.88, 0.45, 25.76], [-5.35, -1.32, 24.96], [-4.59, 0.89, 24.16], [-6.88, 0.45, 23.36], [-5.35, -1.32, 22.55], [-4.59, 0.89, 21.75]], "relaxed_positions_A": [[-4.59, -2.65, 6.55], [-4.59, -0.89, 7.69], [-3.06, -1.77, 8.84], [-4.59, -2.65, 11.1], [-3.06, -1.77, 13.38], [-4.59, -0.88, 14.46], [-4.58, -2.65, 15.74], [-3.05, -1.77, 17.08], [-4.59, -0.87, 18.09], [-3.13, -0.73, 20.69], [-6.12, -0.0, 6.55], [-6.12, 1.76, 7.69], [-4.59, 0.88, 8.84], [-6.12, 0.0, 11.1], [-4.59, 0.88, 13.38], [-6.12, 1.77, 14.46], [-6.13, -0.0, 15.75], [-4.59, 0.88, 17.03], [-6.11, 1.75, 18.09], [-3.91, 2.96, 20.7], [-3.06, -0.0, 6.55], [-3.06, 1.76, 7.69], [-1.53, 0.88, 8.84], [-3.06, 0.0, 11.1], [-1.53, 0.88, 13.38], [-3.06, 1.77, 14.46], [-3.06, -0.01, 15.75], [-1.55, 0.88, 17.01], [-3.08, 1.75, 18.09], [-1.5, 1.44, 20.26], [-4.59, 2.65, 6.55], [-4.59, 4.42, 7.69], [-3.06, 3.53, 8.84], [-4.59, 2.65, 11.1], [-3.06, 3.53, 13.38], [-4.59, 4.42, 14.46], [-4.59, 2.66, 15.75], [-3.07, 3.54, 17.08], [-4.63, 4.41, 18.17], [-3.06, 5.3, 20.19], [-1.53, 7.95, 6.55], [-6.12, -3.54, 7.69], [-6.12, 3.53, 8.84], [-7.65, 2.65, 11.1], [-6.12, 3.53, 13.38], [-6.12, -3.53, 14.46], [-1.54, 7.94, 15.74], [-6.11, 3.52, 17.0], [-6.12, -3.54, 18.01], [-5.66, -2.07, 20.26], [-1.53, 2.65, 6.55], [-1.53, 4.42, 7.69], [-6.12, -1.77, 8.84], [-1.53, 2.65, 11.1], [-6.12, -1.77, 13.38], [-1.53, 4.42, 14.46], [-1.54, 2.66, 15.74], [-6.12, -1.75, 17.01], [-1.51, 4.38, 18.17], [-6.73, 0.43, 20.69], [-3.06, 5.3, 6.55], [-1.53, -0.89, 7.69], [-1.53, 6.18, 8.84], [-3.06, 5.3, 11.1], [-1.53, 6.19, 13.38], [-1.53, -0.88, 14.46], [-3.06, 5.3, 15.78], [-1.54, 6.17, 17.07], [-1.52, -0.85, 18.17], [-6.6, 3.29, 20.26], [-1.53, 3.54, 33.7], [-3.82, 3.1, 32.9], [-2.29, 1.33, 32.1], [-1.53, 3.54, 31.3], [-3.82, 3.1, 30.5], [-2.29, 1.33, 29.7], [-1.53, 3.54, 28.9], [-3.82, 3.1, 28.09], [-2.29, 1.33, 27.29], [-1.53, 3.54, 26.46], [-3.82, 3.1, 25.67], [-2.29, 1.33, 24.85], [-1.52, 3.52, 24.02], [-3.82, 3.09, 23.2], [-2.35, 1.32, 22.5], [-1.59, 3.6, 21.58], [-3.82, -3.09, 33.7], [-6.12, -3.53, 32.9], [-6.12, 2.66, 32.1], [-3.82, -3.09, 31.3], [-6.12, -3.53, 30.5], [-6.12, 2.66, 29.7], [-3.82, -3.09, 28.9], [-6.12, -3.53, 28.09], [-6.12, 2.66, 27.29], [-3.83, -3.09, 26.46], [-6.12, -3.53, 25.63], [-6.12, 2.66, 24.85], [-3.85, -3.09, 24.02], [-6.12, -3.53, 22.98], [-6.08, 2.62, 22.5], [-3.74, -3.06, 21.57], [-0.76, -0.44, 33.7], [-3.06, -0.88, 32.9], [-3.06, 5.31, 32.1], [-0.76, -0.44, 31.3], [-3.06, -0.88, 30.5], [-3.06, 5.31, 29.7], [-0.76, -0.44, 28.9], [-3.06, -0.88, 28.09], [-3.06, 5.31, 27.29], [-0.76, -0.44, 26.46], [-3.06, -0.88, 25.67], [-3.06, 5.31, 24.87], [-0.76, -0.42, 24.02], [-3.07, -0.88, 23.2], [-3.06, 5.31, 22.56], [-0.78, -0.53, 21.57], [-4.59, 0.89, 33.7], [-6.88, 0.45, 32.9], [-5.35, -1.32, 32.1], [-4.59, 0.89, 31.3], [-6.88, 0.45, 30.5], [-5.35, -1.32, 29.7], [-4.59, 0.89, 28.9], [-6.88, 0.45, 28.09], [-5.35, -1.32, 27.29], [-4.59, 0.89, 26.47], [-6.89, 0.45, 25.67], [-5.36, -1.32, 24.85], [-4.59, 0.89, 24.05], [-6.88, 0.45, 23.2], [-5.34, -1.27, 22.5], [-4.59, 0.89, 21.59]], "largest_force_eV_per_A": 0.057}, "notes_on_the_results": {"warnings": ["The joined cell has rearranged, moving an atom of Al in Ti₅Al₂C₃ by 1.2 Å, and another search could end elsewhere."]}, "run_times": ["structure search with the learned potential PET-MAD and D3 (134 atoms): 335 s on 16 vCPUs (AMD EPYC).", "r²SCAN+rVV10 relaxation of a slab in our DFT code, 7 runs (64 to 134 atoms): 49 to 4,047 s each on 16 vCPUs (AMD EPYC, Intel Xeon).", "r²SCAN+rVV10 single point of a slab in our DFT code, 3 runs (134 atoms): 388 to 843 s each on 60 vCPUs (AMD EPYC, Intel Xeon).", "r²SCAN+rVV10 single point of a slab in our DFT code, 4 runs (64 to 70 atoms): 76 to 238 s each on 16 vCPUs (AMD EPYC)."]}